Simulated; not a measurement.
{"formula": "Ni5Pt6Zn", "space_group": "Cmmm", "property": "magnetic ground state among collinear orders", "method": {"name": "r²SCAN", "program": "dft", "known_error": "On metals of V to Ni other than oxides and halides in our tests, it told rightly whether a magnet has a net moment or is an antiferromagnet in 82 of 96, made strong magnets' net moments 14% too large on average, and gave moments to 13 of 22 that have no magnetic order. Its competing phases and elements may have used any of our builds. Put on one zero, their energies agreed within 0.13 meV per atom in nine of ten, but about one magnetic run in fifty ended in another state."}, "notes": ["The moments are spins alone, and a site's is that within a sphere whose radius is about 0.4 of its atom's shortest bond.", "A label such as Ni1 counts that element's sites, in the structure's order.", "The values with spin–orbit coupling rest on a further run, with no atom moved and the spins started along c. All the others leave it out.", "Moments that are too large can reverse the polarisation's sign, as they do in iron.", "In our tests r²SCAN made most magnetic metals' net moments too large, a few by over half. A weak moment can be several times too large, and even a large one may not be real."], "caution": "Some of these results are doubtful; see the notes after them.", "structure": {"cell": {"a": 3.859, "b": 11.572, "c": 7.147}, "sites": [["Ni", "2a", 0, 0, 0], ["Ni", "4i", 0, 0.3327, 0], ["Ni", "4j", 0, 0.3316, 0.5], ["Pt", "4l", 0, 0.5, 0.2443], ["Pt", "8n", 0, 0.1676, 0.2487], ["Zn", "2d", 0, 0, 0.5]], "relaxed_in": "r²SCAN", "starting_structure": "a calculated one from the Alexandria database"}, "values": {"magnetic_order": "ferromagnetic", "kind_of_order_is_decided_in_this_method": true, "net_moment_μB_per_formula_unit": 6.5, "magnetisation_T": 0.47, "site_moments_μB": {"Ni1": 1.06, "Ni2": 0.99, "Ni3": 0.94, "Pt1": 0.32, "Pt2": 0.34}, "spin_polarisation_at_fermi_level_percent": -60, "with_spin_orbit": {"sizes_of_spin_moments_μB": {"Ni": {"from": 0.89, "to": 1.02}, "Pt": 0.31}, "net_spin_moment_μB_per_formula_unit": 6.15}, "without_it_on_the_same_k_points": {"sizes_of_spin_moments_μB": {"Ni": {"from": 0.91, "to": 1.04}, "Pt": 0.32}, "net_spin_moment_μB_per_formula_unit": 6.28}, "list_of_orders": [{"order": "parallel spins", "energy_meV_per_magnetic_atom": 0}, {"order": "spins opposed in none of the Ni3–Ni3 pairs at 2.70 Å, none of the Ni2–Ni2 pairs at 2.72 Å and half of the Ni2–Ni3 pairs at 3.57 Å", "energy_meV_per_magnetic_atom": 30}, {"order": "spins opposed in all of the Ni3–Ni3 pairs at 2.70 Å, none of the Ni2–Ni2 pairs at 2.72 Å and half of the Ni2–Ni3 pairs at 3.57 Å", "energy_meV_per_magnetic_atom": 35}]}, "ground_state": {"method": "r²SCAN", "program": "dft", "energy_above_hull_meV_per_atom": 7}, "notes_on_the_results": {"notes": ["By their coarse meshes of k-points, the list's energies can be several meV off.", "The polarisation is averaged over about 0.1 eV, and is negative since it favours the minority spin.", "This is the lowest state found from 28 collinear starts. The list's distances and energies, per Ni, are from rougher runs with fewer k-points, on the structure relaxed from parallel spins. With the two compared states relaxed and with the full k-points, the best other state lies 29 meV per Ni higher. The list leaves out further states, from +37 up."]}}